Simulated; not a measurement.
{"formula": "La2Rh2Sn", "space_group": "Immm", "property": "Mössbauer parameters", "of": {"nucleus": "119Sn"}, "method": {"name": "r²SCAN", "program": "dft", "known_error": "In our tests its isomer shifts missed 27 measured ones by 0.12 mm/s on average, and its splittings were typically a quarter off, and too large for tin(II)."}, "notes": ["The parameters are for atoms at rest. Velocities are for the γ ray of 23.87 keV. The splitting has the sign of eQVzz, for the excited level's tabulated quadrupole moment Q of −132 mb (Stone, IAEA, INDC(NDS)-0833, 2021).", "The isomer shift is against CaSnO₃ or SnO₂, from the density at the nucleus by a straight line that is fitted to the measured shifts of 27 sites. How well it ranks similar crystals hasn't been tested.", "Spin–orbit coupling is left out, which can move the gradients at and beside Sn. In our tests it moved some heavy elements' by next to nothing, and Bi's in Bi₂Se₃ by over half."], "caution": "The crystal's structure or ground state is in some doubt; see the notes after the results.", "structure": {"cell": {"a": 4.54, "b": 5.965, "c": 8.665}, "sites": [["La", "4i", 0, 0, 0.2946], ["Rh", "4g", 0, 0.2661, 0], ["Sn", "2b", 0, 0.5, 0.5]], "relaxed_in": "r²SCAN", "starting_structure": "a calculated one from the Alexandria database"}, "values": {"sites": {"Sn": {"isomer_shift_mm_per_s": 1.72, "quadrupole_splitting_mm_per_s": -0.22, "Vzz_1e21_V_per_m2": 2.66, "asymmetry": 0.25, "Vzz_axis": "along b"}}}, "ground_state": {"method": "r²SCAN", "program": "dft", "energy_above_hull_meV_per_atom": 36, "magnetic_order": "none"}, "notes_on_the_results": {"notes": ["By Löwdin's projections, Sn's valence shell holds 1.33 s and 2.87 p electrons, of which the p orbital along the axis of Vzz holds 0.93 electrons, and the two across it 0.97 each on average. These counts move charge from anions to cations, so they compare only between sites with like neighbours, and to about 0.03 electron. In our tests an imbalance of under 0.2 electron followed the gradient poorly. In a few test crystals an s electron was worth about +3.6 mm/s of shift, and a p electron −0.4.", "The remaining notes are on the crystal's structure and ground state.", "Another structure of this formula, one from Alexandria in space group C2/c, lies 30 meV per atom below the crystal."]}, "run_times": {"this_property": ["r²SCAN single point with electric field gradients (5 atoms, 3,456 k-points): 10 s on 16 vCPUs (AMD EPYC).", "r²SCAN single point with electric field gradients (5 atoms, 1,600 k-points): 14 s on 4 vCPUs (AMD EPYC).", "r²SCAN single point (5 atoms, 756 k-points): 28 s on 4 vCPUs (Intel Xeon).", "Together these used 5.5 vCPU-minutes."]}}